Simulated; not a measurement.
{"formula": "Na2LiCuF6", "space_group": "P2_1/c", "property": "effective masses", "method": {"name": "r²SCAN without spin–orbit coupling or phonons, as the bare bands' conductivity masses, averaged over each edge's carriers at 300 K", "program": "The DFT code and BoltzTraP2 26.3.1"}, "notes": ["A carrier's mass is the harmonic mean over directions.", "The distance to the next band is the least at one k-point, among the states within 0.1 eV of the edge.", "The moments are held in their order, which a real crystal may have lost at 300 K. Another order, even of nearly the same energy, can halve or double a heavy mass.", "Values are capped at 50 mₑ. A heavier mass is only rough, and the interpolation's noise can make it far too light.", "The remaining notes are on the crystal's structure and ground state.", "r²SCAN can choose the wrong magnetic order, or give one to a crystal that really has none."], "caution": "Some of these results are doubtful; see the notes after them.", "values": {"electron_mass_mₑ": 32, "electron_masses_by_direction_mₑ": {"at 4° from a": 18, "at 4° from the normal to the ab plane": 25, "along b": "over 50"}, "electron_density_of_states_mass_mₑ": 23, "effective_density_of_conduction_states_at_300_K_per_cm3": 2.8e+21, "distance_to_the_next_conduction_band_of_its_spin_eV": 0.0, "hole_mass_mₑ": 15, "hole_masses_by_direction_mₑ": {"normal to the ab plane": 6.0, "along a": 29, "along b": "over 50"}, "hole_density_of_states_mass_mₑ": 16, "effective_density_of_valence_states_at_300_K_per_cm3": 1.6e+21, "distance_to_the_next_valence_band_of_its_spin_eV": 0.0}, "structure": {"cell": {"a": 5.264, "b": 5.431, "c": 9.151, "beta": 124.93}, "sites": [["Na", "4e", 0.2345, 0.057, 0.7492], ["Li", "2a", 0, 0, 0], ["Cu", "2d", 0.5, 0, 0.5], ["F", "4e", 0.1644, 0.1955, 0.4541], ["F", "4e", 0.26, 0.7132, 0.451], ["F", "4e", 0.3491, 0.0271, 0.2575]], "relaxed_in": "r²SCAN", "starting_structure": "a calculated one from the Alexandria database"}, "ground_state": {"method": "r²SCAN", "program": "dft", "energy_above_hull_meV_per_atom": 0, "magnetic_order": "antiferromagnetic"}, "notes_on_the_results": {"notes": ["Electrons: 18.5 mₑ at 4° from a, 24.6 at 4° from the normal to the ab plane and 3200 along b, with a harmonic mean of 31.5. Their density-of-states mass, with all bands and valleys, is 23.0 mₑ. Two bands of one spin meet at the edge, to within 5 meV.", "Holes: 5.99 mₑ normal to the ab plane, 29.1 along a and 1300 along b, with a harmonic mean of 14.8. Their density-of-states mass, with all bands and valleys, is 16.2 mₑ. At the edge's own wavevector, the next band of its spin lies 0.07 eV lower. Among the states within 0.1 eV of the edge, that vertical distance falls to zero.", "The gap of these bands, 2.16 eV, is well under HSE06's, 4.18, but HSE06 can overstate the gaps of such compounds, so either may be the nearer.", "The magnetic cell is twice as large as the crystal's primitive cell. That folds the bands, so the next band can be the same one, brought from another wavevector.", "The remaining notes are on the crystal's structure and ground state.", "Without a U, the gap in r²SCAN of a compound with moments on an open d shell can be several times too narrow."], "on_the_method": {"known_error": "We have no test on magnets or on bands as narrow as its electrons' and holes', whose masses depend strongly on the functional, and whose real carriers often hop as small polarons."}}, "run_times": {"this_property": ["r²SCAN single point with band energies, 9 runs (40 atoms, 96 k-points, spin-polarised): from 92 s (bands at 2 k-points) to 7.1 min (bands at 160 k-points) on 16 vCPUs, summing to 35 min.", "BoltzTraP2, band interpolation and Boltzmann transport (40 atoms, 16 bands, 308 irreducible k-points): 7 s on 4 vCPUs (AMD EPYC).", "Together these used 9.4 vCPU-hours."]}}